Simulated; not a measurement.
{"formula": "K4SrU3O12", "space_group": "Im-3m", "property": "surface energy and band edges", "of": {"face": "(1 0 0)", "terminations": ["K4O2, with O at 0.25 Å beneath it as cut", "O, with SrU3O8 at 1.93 Å beneath it as cut"]}, "method": {"name": "r²SCAN on a slab, with HSE06 for the band edges that are marked so", "program": "dft", "known_error": "In our tests on ten faces, ionisation energies were on average 0.4 eV off in HSE06 and 0.8 in r²SCAN, and up to 1.1 and 1.7 too low (MgO), and seven faces' affinities 0.3 and 0.4 eV off on average, and up to 0.9 and 1.2; the surface energy is untested."}, "notes": ["The band edges are the crystal's own, and leave out the face's states in the gap, which either side may hold.", "The cut breaks 26.4 K–O (3.08 to 3.09 Å), 2.6 Sr–O (2.42 Å) and 2.6 U–O (2.18 Å) bonds per nm², for the two new faces together.", "The slab's two sides differ, so its energy and stress are their means, and any pair of numbers is in the order of the terminations.", "The slab is bare and stoichiometric. A learned potential (PET-OMat) chose its cut and starting positions, from which r²SCAN relaxed it, with its middle held. A reconstruction may have been missed.", "The remaining notes are on the crystal's structure and ground state.", "Where empty 5f levels set the gap, that in r²SCAN can be far narrower than a hybrid functional's, and we haven't tested it against measurement.", "With spin–orbit coupling a gap in r²SCAN is usually too narrow, so it needn't be nearer the real one than the gap without."], "structure": {"cell": {"a": 8.702}, "sites": [["K", "8c", 0.25, 0.25, 0.25], ["Sr", "2a", 0, 0, 0], ["U", "6b", 0, 0.5, 0.5], ["O", "12d", 0.25, 0, 0.5], ["O", "12e", 0.2785, 0, 0]], "relaxed_in": "r²SCAN", "starting_structure": "a measured one from the Crystallography Open Database", "slab": {"atoms": 100, "thickness_A": 21.8, "surface_cell": {"a": 8.7, "b": 8.7, "gamma": 90.0}}}, "values": {"mean_surface_energy_J_per_m2": 0.7, "ionisation_energy_eV": [4.27, 5.68], "electron_affinity_eV": [1.93, 3.34], "ionisation_energy_hse06_eV": [5.07, 6.4], "electron_affinity_hse06_eV": [1.08, 2.4], "filled_surface_states_above_valence_top_eV": 0.22, "mean_tensile_surface_stress_averaged_over_directions_N_per_m": 0.3, "outer_atoms_move_out_from_slab_middle_A": [{"K": -0.29, "O": -0.16}, {"O": -0.1}]}, "ground_state": {"method": "r²SCAN", "program": "dft", "energy_above_hull_meV_per_atom": 0, "magnetic_order": "none"}, "notes_on_the_results": {"notes": ["The band edges in HSE06 rest on its gap for the crystal, of 4.00 eV. Spin–orbit coupling, which is left out, may narrow this gap, as it does those of UO₃'s forms by 0.4 to 1.0 eV (Wei et al., 2025). Without it, HSE06's gaps for four of those are 0.3 to 1.3 eV wider than the measured ones.", "The values leave out spin–orbit coupling, which takes the crystal's gap from 2.34 to 1.75 eV, and can move both band edges.", "Another cut of this face gives 0.78 J/m²."]}, "run_times": {"this_property": ["The learned potential PET-OMat, first guess at the structure, which DFT may not use (20 atoms): 9 s on 4 vCPUs (AMD EPYC).", "The learned potential PET-OMat, screening and relaxations of candidate slabs, 5 runs (at most 128 atoms): from 1.9 min (1 face) to 7.2 min (8 faces) on 16 vCPUs, summing to 21 min.", "r²SCAN single point, 22 runs: from 19 s (20 atoms, 78 k-points) to 12 min (100 atoms, 40 k-points, cell with vacuum) on 16 vCPUs (AMD EPYC), summing to 62 min.", "r²SCAN single point, 6 runs: from 13 s (20 atoms, 54 k-points) to 54 s (60 atoms, 4 k-points, cell with vacuum) on 4 vCPUs (AMD EPYC), summing to 2.8 min.", "r²SCAN relaxation in a fixed cell, 5 runs (cell with vacuum): from 28 s (60 atoms, 4 k-points, 5 steps) to 2.1 min (120 atoms, 2 k-points, 9 steps) on 16 vCPUs (AMD EPYC), summing to 5.4 min.", "r²SCAN single point with band energies, 2 runs (100 atoms, 9 k-points, cell with vacuum): 74 s (bands at 10 k-points) and 1.7 min (bands at 16 k-points) on 16 vCPUs (AMD EPYC).", "r²SCAN single point with band energies (20 atoms, 3×3×3 k-mesh, bands at 1 k-point): 10 s on 4 vCPUs (AMD EPYC).", "HSE06 single point with band energies (20 atoms, 3×3×3 k-mesh, bands at 1 k-point): 39 s on 16 vCPUs (AMD EPYC).", "HSE06 single point, 2 runs (60 atoms, 4 k-points, cell with vacuum): 14 to 43 min each on 16 vCPUs (AMD EPYC).", "Together these used 40 vCPU-hours.", "These runs were for 9 cuts of its faces together."]}}